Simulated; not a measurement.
{"formula": "C15H21Br3", "space_group": "R3", "property": "orbital make-up of the electronic states", "method": {"name": "r²SCAN+rVV10, with Löwdin's projections of the states", "program": "our DFT code", "known_error": "In our tests on 61 crystals, our DFT code and VASP agreed within 0.05 eV on a centre and 1 point on a share nine times in ten, but another choice of orbitals often changes a share by 10 to 60% of itself, and typically moves a centre by 0.1 eV, or by 0.3 for an early metal's d and 0.7 for a metal's p."}, "notes": ["Our DFT code projects the states on free atoms' orbitals, made orthogonal by Löwdin's method, and our own script averages over energy, so counts and shares are approximate.", "A shell's centre is the mean energy of the middle 80% of its filled states, over all its element's atoms, and its marks are the means around their 10% and 90% points. Its count includes its share of the bonds, so a formally empty shell has one too.", "Energies are from the valence-band top, and states are counted down to −12 eV, or −17 for C 2p and Br 4p. A shell may have gaps between its marks, so its centre is a mean and needn't be a level. Weight in a distant band can pull a mark far out, and the centre too.", "The shares of the highest filled and the lowest empty state are means over any states that are degenerate with them. Those within 0.3 eV can differ, since a flatter band nearby can outweigh that state.", "The rest of the states lies in shells that aren't named, such as most elements' outer s, or in no orbital, as between the atoms.", "These states are calculated without spin–orbit coupling, which would split Br 4p.", "The remaining notes are on the crystal's structure and ground state.", "In a crystal of molecules, the gap in r²SCAN+rVV10 was typically 35 to 45% narrower than by G₀W₀ in our tests."], "structure": {"cell": {"a": 16.324, "c": 5.176}, "sites": [["C", "9b", 0.0174, 0.0931, 0], ["C", "9b", 0.0357, 0.1917, 0.01], ["C", "9b", 0.0937, 0.0761, 0.9968], ["C", "9b", 0.1402, 0.7071, 0.9291], ["C", "9b", 0.1756, 0.7026, 0.658], ["H", "9b", 0.0194, 0.8041, 0.8781], ["H", "9b", 0.024, 0.8113, 0.3721], ["H", "9b", 0.103, 0.2415, 0.0961], ["H", "9b", 0.0783, 0.716, 0.9174], ["H", "9b", 0.1342, 0.4472, 0.7654], ["H", "9b", 0.195, 0.7662, 0.0394], ["H", "9b", 0.1957, 0.7685, 0.5556], ["Br", "9b", 0.0442, 0.2459, 0.6561]], "relaxed_in": "r²SCAN+rVV10", "starting_structure": "a measured one from the Crystallography Open Database"}, "values": {"filled_shells": {"C 2p": {"electrons_per_atom": 3.2, "centre_eV": null, "lower_mark_eV": null, "upper_mark_eV": -1.5}, "H 1s": {"electrons_per_atom": 0.7, "centre_eV": -5.07, "lower_mark_eV": -10.6, "upper_mark_eV": -2.3}, "Br 4p": {"electrons_per_atom": 5.2, "centre_eV": -1.68, "lower_mark_eV": -4.6, "upper_mark_eV": -0.7}}, "shares_within_0.3_eV_of_the_valence_band_top_percent": {"C 2p": 75, "Br 4p": 21, "H 1s": 3, "the rest": 1}, "shares_within_0.3_eV_of_the_conduction_band_bottom_percent": {"C 2p": 65, "Br 4p": 21, "H 1s": 3, "the rest": 11}, "shares_of_the_highest_filled_state_percent": {"C 2p": 69, "Br 4p": 28, "H 1s": 2, "the rest": 1}, "shares_of_the_lowest_empty_state_percent": {"C 2p": 61, "Br 4p": 24, "H 1s": 2, "the rest": 13}}, "ground_state": {"method": "r²SCAN+rVV10", "program": "our DFT code", "energy_above_hull_meV_per_atom": 76, "magnetic_order": "none"}, "notes_on_the_results": {"notes": ["Part of C 2p lies far down, among the s bands, which pull its lower mark down to −10.7 eV, and can pull its centre too, which comes out at −4.79 eV, so neither is given as a value.", "The remaining notes are on the crystal's structure and ground state.", "Its volume ends 6% smaller than in the measured structure from which it began. The calculation leaves out thermal and zero-point expansion."]}, "run_times": {"this_property": ["Our DFT code, r²SCAN+rVV10 single point with density of states (39 atoms, 5×5×5 k-mesh, 12×12×12 k-mesh for the density of states): 2.9 min on 16 vCPUs (Intel Xeon)."]}}